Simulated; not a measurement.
{"formula": "SrSbAs", "space_group": "P2_1/m", "property": "surface energy and work function", "of": {"face": "(1 0 -2)", "termination": "Sb, with Sr at 0.17 Å beneath it as cut"}, "method": {"name": "r²SCAN+rVV10 on a slab", "program": "dft", "known_error": "In our r²SCAN tests, work functions were 0.2 eV too low on average and up to 0.7 (37 faces of 16 crystals), and five elements' mean surface energies within 21% of measurement; compounds' are untested."}, "notes": ["The surface stress is rough: in our test on one face of a metal, it went from 0.8 to 1.9 N/m with the mesh and the thickness.", "The cut breaks 12.4 Sr–As (3.27 to 3.37 Å), 4.1 Sb–Sb (3.31 Å) and 4.1 Sr–Sb (3.45 Å) bonds per nm², for the two new faces together.", "The slab is bare and stoichiometric. A learned potential (PET-OMat) chose its cut and starting positions, from which r²SCAN+rVV10 relaxed it. A reconstruction may have been missed, and no other thickness was tried.", "The values leave out spin–orbit coupling."], "caution": "Some of these results are doubtful; see the notes after them.", "structure": {"cell": {"a": 4.493, "b": 4.236, "c": 9.226, "beta": 102.56}, "sites": [["Sr", "2e", 0.0885, 0.25, 0.1992], ["Sb", "2e", 0.7122, 0.25, 0.4875], ["As", "2e", 0.4668, 0.25, 0.9217]], "relaxed_in": "r²SCAN+rVV10", "starting_structure": "a calculated one, made by putting other elements into a structure from the Materials Project or the Crystallography Open Database and relaxing it with the learned potential PET-OMat", "slab": {"atoms": 24, "thickness_A": 14.2, "surface_cell": {"a": 4.24, "b": 11.39, "gamma": 90.0}}}, "values": {"surface_energy_J_per_m2": 0.59, "work_function_eV": 3.75, "tensile_surface_stress_averaged_over_directions_N_per_m": 0.4, "outer_atoms_move_out_from_slab_middle_A": {"Sb": 0.15}}, "ground_state": {"method": "r²SCAN+rVV10", "program": "dft", "energy_above_hull_meV_per_atom": 0, "magnetic_order": "none"}, "notes_on_the_results": {"notes": ["Those differ slightly, which adds to the error of any difference between the runs, and can by itself fail a check.", "The final run leaves forces of up to 0.24 eV/Å, so the slab isn't fully relaxed."]}, "run_times": {"this_property": ["The learned potential PET-OMat, first guess at the structure, which DFT may not use (6 atoms): 8 s on 4 vCPUs (AMD EPYC).", "The learned potential PET-OMat, screening and relaxations of candidate slabs, 3 runs (at most 112 atoms): from 24 s (1 face) to 2.3 min (15 faces) on 16 vCPUs, summing to 3.1 min.", "r²SCAN+rVV10 relaxation in a fixed cell, 3 runs (cell with vacuum): from 45 s (12 atoms, 81 k-points, 6 steps) to 70 s (24 atoms, 36 k-points, 5 steps) on 16 vCPUs (Intel Xeon), summing to 2.7 min.", "r²SCAN+rVV10 single point, 7 runs: from 9 s (6 atoms, 1,170 k-points) to 81 s (24 atoms, 78 k-points, cell with vacuum) on 16 vCPUs, summing to 4.0 min.", "r²SCAN+rVV10 relaxation in a fixed cell (24 atoms, 36 k-points, cell with vacuum, 4 steps): 9.1 min on 16 vCPUs (Intel Xeon).", "r²SCAN+rVV10 single point (24 atoms, 81 k-points, cell with vacuum): 3.6 min on 16 vCPUs (Intel Xeon).", "Together these used 6.0 vCPU-hours.", "These runs were for 4 cuts of its faces together."]}}